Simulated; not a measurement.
{"formula": "Mo3Sn", "space_group": "Pm-3n", "property": "Mössbauer parameters", "of": {"nucleus": "119Sn"}, "method": {"name": "r²SCAN", "program": "dft", "known_error": "In our tests its isomer shifts missed 27 measured ones by 0.12 mm/s on average, and its splittings were typically a quarter off, and too large for tin(II)."}, "notes": ["The parameters are for atoms at rest.", "The isomer shift is against CaSnO₃ or SnO₂, from the density at the nucleus by a straight line that is fitted to measured shifts. How well it ranks similar crystals hasn't been tested.", "The values leave out spin–orbit coupling.", "The remaining notes are on the crystal's structure and ground state.", "r²SCAN puts grey tin, the reference for Sn, about 0.1 eV per atom too far below white tin, the metal (against the real difference in Mehl et al., arXiv:2010.07168). So a metal's formation energy can be about 0.1 eV too high for each Sn atom, as our fit to measured intermetallics also finds, with a wide scatter. That changes its energy above the hull only where elemental Sn is a competing phase."], "values": {"sites": {"Sn": {"isomer_shift_mm_per_s": 1.26, "quadrupole_splitting_mm_per_s": 0}}}, "structure": {"cell": {"a": 5.093}, "sites": [["Mo", "6c", 0.25, 0, 0.5], ["Sn", "2a", 0, 0, 0]], "relaxed_in": "r²SCAN", "starting_structure": "a calculated one from the Materials Project"}, "ground_state": {"method": "r²SCAN", "program": "dft", "energy_above_hull_meV_per_atom": 55, "magnetic_order": "none"}, "notes_on_the_results": {"notes": ["By Löwdin's projections, Sn's valence shell holds 1.17 s and 2.95 p electrons. These counts move charge from anions to cations, so they compare only between sites with like neighbours, and to about 0.03 electron. In a few test crystals an s electron was worth about +3.6 mm/s of shift, and a p electron −0.4."]}, "run_times": {"this_property": ["r²SCAN single point with electric field gradients, 2 runs (8 atoms): 23 s (1,458 k-points) and 30 s (3,456 k-points) on 4 vCPUs (Intel Xeon).", "r²SCAN single point (8 atoms, 686 k-points): 9 s on 4 vCPUs (AMD EPYC).", "Together these used 4.1 vCPU-minutes."]}}